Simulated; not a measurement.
{"formula": "Ca6Ge2NF", "space_group": "Fm-3m", "property": "large polarons", "method": {"name": "r²SCAN, by Fröhlich's model and Feynman's solution of it, from the band masses, the Born charges and the vibrations at Γ", "program": "dft", "known_error": "In our tests on six simple semiconductors and halides, the electrons' coupling lay within 20% of the value that follows from measurements in five (listed by Devreese, arXiv:cond-mat/0004497) and was half of it in CuCl (whose measured phonon we took from memory), and holes, edges of d or f bands and compounds of Pb, Bi or Po weren't tested."}, "notes": ["Masses are in electron masses, at the polar phonons' energy from each band edge, and α is the Fröhlich coupling. The model leaves out short-range forces, which can trap a carrier whatever its α."], "caution": "Some of these results are doubtful; see the notes after them.", "structure": {"cell": {"a": 9.545}, "sites": [["Ca", "24e", 0.2424, 0, 0], ["Ge", "8c", 0.25, 0.25, 0.25], ["N", "4a", 0, 0, 0], ["F", "4b", 0.5, 0.5, 0.5]], "relaxed_in": "r²SCAN", "starting_structure": "a calculated one from the Alexandria database"}, "values": {"electron_frohlich_coupling": null, "electron_polaron_binding_meV": null, "electron_polaron_mass_m_e": null, "hole_frohlich_coupling": null, "hole_polaron_binding_meV": null, "hole_polaron_mass_m_e": null, "mean_longitudinal_polar_phonon_meV": null}, "ground_state": {"method": "r²SCAN", "program": "dft", "energy_above_hull_meV_per_atom": 0, "magnetic_order": "none"}, "notes_on_the_results": {"notes": ["A vibration at Γ is imaginary, at 60i cm⁻¹, so the crystal would distort. That vibration's kinetic energy is 100% Ca.", "ε∞ is 13.66. What follows is for the undistorted crystal, and leaves out any vibration that stays imaginary with the long wave's own field. By the others, 1/ε∞ − 1/ε₀, as a mean over directions, is 0.0442. The longitudinal polar modes that screen most lie between 18 and 61 meV. One mean stands for them only roughly. Of all this, only ε∞ counts as a value.", "Electrons, at Γ: the conductivity mass is 0.13, and α uses ⟨√m⟩² = 0.15, over 2 bands. Summed over the polar modes, α is 0.40, and with a mean phonon of 26 meV the length √(ħ/2mω) is 31.7 Å. The polaron is bound by 10.3 meV, and its mass is 0.14. With the band's anisotropy, the coupling is taken to add to the polaron's mass as α = 0.44 would in a round band. By direction and band, the masses run from about 0.057 to 0.66 or more, so one mass stands for them only roughly. None of these numbers for the electrons counts as a value, since the crystal would distort.", "Holes, at Γ: the conductivity mass is 0.14, and α uses ⟨√m⟩² = 0.17, over 3 bands. Summed over the polar modes, α is 0.43, and with a mean phonon of 26 meV the length √(ħ/2mω) is 29.7 Å. The polaron is bound by 11.0 meV, and its mass is 0.15. With the band's anisotropy, the coupling is taken to add to the polaron's mass as α = 0.48 would in a round band. By direction and band, the masses run from about 0.046 to 0.49 or more, so one mass stands for them only roughly. None of these numbers for the holes counts as a value, since the crystal would distort.", "With so narrow a calculated gap, ε∞ and a light band's mass can be far off, and the polarons' values with them.", "The remaining notes are on the crystal's structure and ground state.", "In r²SCAN, a gap as narrow as this crystal's is often half the real one, or less."]}, "run_times": {"this_property": ["r²SCAN DFPT Γ-point phonons, permittivity and Born charges with their ground state (10 atoms, 6×6×6 k-mesh, 13×13×13 k-mesh for the density and further k-points of its own for the field's response): 1.9 min on 16 vCPUs (AMD EPYC).", "r²SCAN single point with band energies (10 atoms, 5×5×5 k-mesh, bands at 49 k-points): 24 s on 4 vCPUs (Intel Xeon).", "Together these used 31 vCPU-minutes."]}}